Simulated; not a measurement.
{"material": "amorphous Al₆₀Ca₄₀ oxide", "family": "silicate glasses and oxynitrides", "design": {"base": "Al", "second": "Ca", "second_percent": 40, "third": null, "third_percent": 0, "fourth": null, "fourth_percent": 0, "nitrogen": 0}, "nominal_atomic_percent": {"Al": 26.09, "Ca": 17.39, "O": 56.52}, "method": "One cell of this glass, which learned potentials quenched from the melt and DFT then relaxed. One cell's values scatter about the glass's. Springs kept the hot anions from pairing. So fast a quench leaves more disorder than a real glass has, and the composition may really crystallise or unmix. VASP then calculated the cells in r²SCAN+rVV10 at one k-point, without spin. A cell counts as relaxed if no force is over 0.15 eV/Å. A learned potential proposes how the ions follow a strain or a field, and directions in which it slides are pinned. That can leave one cell's modulus a fifth too high. The moduli are Voigt's averages, an upper bound. Neighbours are counted within 1.32 times the cation's usual distance to its three nearest anions, and their means are over the cations. The mean bond length averages each kind of bond's median. The formation energy is from the elements' crystals and molecules, whose runs had their own cutoff and k-meshes, with no correction. The electrons' responses are plain r²SCAN's. The spectrum is of independent electrons on a finer mesh, with the empty bands raised by HSE06's shift. Tauc's line is fitted where α is 30,000 to 200,000 per cm, and no gap is given where it ends well below the cells' lowest transitions. The index is at 633 nm, from ε∞ in a finite field, with that spectrum's dispersion.", "check_against_measurements": {"summary": "Against measurements on dense films and bulk glasses of oxides and oxynitrides, this method's mean error, and its root-mean-square error in a change, were: density 1% low and 5% (45 cases); Young's modulus 18% low and 21% (29 cases); index 1% high and 3% (34 cases); dielectric constant κ 3% low and 37% (76 cases); Tauc gap 13% low and 23% (31 cases, and 1 with no value). Over amorphous materials of all sorts, they were 1% high and 2% for 50 bond lengths, and 1% high and 13% for 53 coordination numbers. No formation energy or thermal conductivity was compared.", "properties": {"density": {"bar": "met", "least_change_taken_as_resolved": "12%"}, "Young's modulus": {"bar": "missed, with an error in a change of 21% (23% among films), against a bar of 11% and 64% for predicting no change", "least_change_taken_as_resolved": "26%"}, "refractive index": {"bar": "missed, with an error in a change of 4.1% among films, against a bar of 3.5% and 19% for predicting no change", "least_change_taken_as_resolved": "7%"}, "dielectric constant κ": {"bar": "missed, with an error in a change of 37% (45% among films), against a bar of 15% and 90% for predicting no change", "least_change_taken_as_resolved": "57%"}, "Tauc gap": {"bar": "missed, with an error in a change of 23%, against a bar of 9% and 39% for predicting no change", "least_change_taken_as_resolved": "26%"}, "mean bond length": {"bar": "missed, with an error in a change of 2.7% among films, against a bar of 2% and 22% for predicting no change", "least_change_taken_as_resolved": "4%"}, "mean coordination number": {"bar": "missed, with an error in a change of 13% (15% among films), against a bar of 10% and 69% for predicting no change", "least_change_taken_as_resolved": "17%"}}}, "atoms_in_the_cell": {"Al": 26, "Ca": 17, "O": 56}, "density_g_per_cm3": 2.833, "youngs_modulus_gpa": 71.211, "mean_coordination": 4.767, "mean_bond_length_angstrom": 2.052, "formation_energy_ev_per_atom": -3.263, "static_dielectric_constant": 9.089, "refractive_index": 1.668, "tauc_gap_ev": 5.441, "bulk_modulus_gpa": 75.992, "shear_modulus_gpa": 26.496, "electronic_dielectric_constant": 2.729, "hse06_gap_between_levels_at_gamma_ev": 4.642, "failures": [], "structure_from_the_learned_potential": {"cubic_cell_side_angstrom": 11.042, "positions_angstrom": {"Al": [[6.38, 3.129, 8.414], [10.487, 2.226, 4.947], [8.419, 3.739, 10.522], [4.878, 8.856, 8.073], [0.082, 4.219, 9.775], [4.652, 7.185, 0.389], [6.732, 9.625, 0.275], [0.436, 10.277, 5.188], [6.396, 7.919, 2.578], [2.916, 0.809, 1.593], [1.953, 6.602, 8.577], [8.574, 10.822, 5.559], [4.145, 4.809, 10.021], [2.22, 3.737, 0.989], [1.347, 6.665, 5.354], [0.101, 4.744, 3.246], [3.552, 2.554, 3.461], [2.247, 1.647, 6.065], [10.954, 9.116, 8.34], [3.693, 7.207, 6.417], [8.161, 5.598, 4.439], [7.195, 1.608, 10.927], [9.337, 7.697, 6.307], [0.664, 9.859, 2.143], [7.95, 9.437, 8.299], [7.594, 2.701, 5.358]], "Ca": [[2.542, 10.046, 7.342], [2.988, 9.448, 10.734], [4.235, 1.329, 9.224], [3.067, 6.115, 2.865], [5.892, 4.488, 1.985], [6.302, 0.164, 3.027], [3.438, 9.643, 4.068], [0.866, 6.769, 0.188], [9.692, 10.205, 0.089], [6.557, 6.1, 8.169], [9.07, 1.635, 8.234], [10.536, 2.366, 1.31], [9.494, 7.988, 3.034], [4.856, 4.145, 5.638], [1.073, 1.373, 9.444], [6.421, 8.063, 5.476], [10.926, 4.515, 6.859]], "O": [[6.699, 0.27, 0.841], [2.394, 10.212, 2.029], [4.364, 8.98, 6.318], [2.589, 5.519, 9.796], [6.565, 8.416, 7.89], [5.154, 6.267, 6.228], [5.604, 9.143, 3.566], [10.547, 3.074, 3.415], [4.291, 1.076, 2.739], [8.672, 9.051, 5.246], [10.781, 6.934, 5.844], [10.729, 10.631, 9.191], [0.34, 9.284, 3.773], [1.125, 3.175, 10.8], [4.798, 3.798, 8.72], [1.241, 8.233, 9.135], [9.673, 5.698, 3.482], [10.925, 8.556, 1.207], [3.568, 2.324, 5.184], [10.75, 3.021, 8.567], [1.313, 5.259, 4.37], [0.445, 9.457, 6.715], [1.189, 4.987, 1.785], [2.527, 1.228, 7.741], [0.313, 5.704, 8.863], [5.209, 8.83, 0.114], [10.901, 0.255, 1.566], [9.857, 4.54, 10.995], [7.816, 9.758, 9.976], [2.227, 2.385, 2.202], [7.711, 4.147, 8.963], [2.016, 0.03, 5.274], [8.179, 10.827, 7.259], [2.183, 6.189, 6.845], [7.109, 3.253, 0.588], [10.184, 0.453, 5.115], [6.49, 2.91, 6.698], [7.598, 8.813, 1.611], [2.892, 0.749, 10.906], [0.85, 2.629, 5.854], [7.361, 6.944, 3.641], [7.543, 0.994, 4.727], [9.351, 8.345, 7.99], [5.305, 6.696, 1.955], [3.894, 4.03, 0.561], [5.358, 6.076, 10.257], [3.69, 7.551, 8.253], [7.21, 4.088, 4.301], [6.503, 1.633, 9.315], [8.17, 6.357, 6.11], [8.932, 1.89, 10.576], [2.786, 7.533, 4.781], [9.218, 2.898, 5.983], [4.211, 10.198, 8.882], [4.217, 4.163, 3.393], [2.953, 7.393, 0.805]]}}, "structure_relaxed_by_dft": {"cubic_cell_side_angstrom": 11.012, "positions_angstrom": {"Al": [[6.364, 3.11, 8.349], [10.455, 2.224, 4.95], [8.394, 3.723, 10.488], [4.88, 8.857, 8.056], [0.084, 4.209, 9.765], [4.648, 7.139, 0.371], [6.702, 9.618, 0.251], [0.437, 10.235, 5.171], [6.385, 7.9, 2.541], [2.885, 0.797, 1.616], [1.962, 6.589, 8.561], [8.551, 10.793, 5.515], [4.161, 4.782, 9.978], [2.24, 3.725, 0.985], [1.359, 6.62, 5.364], [0.13, 4.729, 3.235], [3.518, 2.552, 3.486], [2.213, 1.645, 6.085], [10.913, 9.082, 8.314], [3.693, 7.217, 6.408], [8.152, 5.578, 4.397], [7.148, 1.605, 10.885], [9.324, 7.665, 6.275], [0.677, 9.82, 2.133], [7.926, 9.424, 8.261], [7.552, 2.702, 5.31]], "Ca": [[2.536, 10.016, 7.346], [2.994, 9.416, 10.72], [4.206, 1.339, 9.222], [3.078, 6.117, 2.866], [5.904, 4.45, 2.039], [6.266, 0.172, 3.013], [3.462, 9.636, 4.079], [0.876, 6.75, 0.19], [9.666, 10.165, 0.094], [6.586, 6.086, 8.125], [9.06, 1.572, 8.244], [10.511, 2.371, 1.315], [9.458, 7.964, 2.979], [4.743, 4.163, 5.684], [1.046, 1.351, 9.456], [6.411, 8.041, 5.443], [10.799, 4.513, 6.875]], "O": [[6.61, 0.282, 0.827], [2.407, 10.155, 2.04], [4.377, 8.992, 6.299], [2.614, 5.524, 9.789], [6.556, 8.393, 7.863], [5.159, 6.274, 6.224], [5.596, 9.112, 3.541], [10.539, 3.064, 3.415], [4.247, 1.06, 2.781], [8.666, 9.017, 5.216], [10.774, 6.86, 5.899], [10.647, 10.606, 9.143], [0.315, 9.251, 3.753], [1.133, 3.169, 10.775], [4.778, 3.775, 8.66], [1.234, 8.222, 9.119], [9.68, 5.691, 3.472], [10.904, 8.534, 1.183], [3.53, 2.33, 5.209], [10.683, 3.006, 8.577], [1.353, 5.246, 4.342], [0.449, 9.415, 6.694], [1.209, 4.973, 1.773], [2.491, 1.211, 7.757], [0.323, 5.693, 8.859], [5.204, 8.784, 0.104], [10.918, 0.257, 1.526], [9.825, 4.523, 10.985], [7.792, 9.783, 9.931], [2.213, 2.384, 2.208], [7.702, 4.118, 8.91], [2.005, 0.034, 5.271], [8.143, 10.801, 7.208], [2.224, 6.147, 6.838], [7.058, 3.255, 0.559], [10.165, 0.45, 5.102], [6.431, 2.931, 6.629], [7.588, 8.814, 1.582], [2.859, 0.739, 10.897], [0.824, 2.642, 5.885], [7.362, 6.929, 3.599], [7.526, 0.995, 4.684], [9.312, 8.32, 7.956], [5.308, 6.653, 1.935], [3.915, 3.987, 0.543], [5.366, 6.057, 10.192], [3.653, 7.588, 8.234], [7.21, 4.072, 4.221], [6.495, 1.621, 9.254], [8.153, 6.327, 6.07], [8.895, 1.868, 10.575], [2.773, 7.541, 4.793], [9.168, 2.891, 5.964], [4.217, 10.197, 8.878], [4.195, 4.156, 3.408], [2.957, 7.372, 0.817]]}}, "run_times": ["melt and quench on the learned potential PET-MAD-S 1.6 (with VASP's single points, to correct its pressure), 6 runs (99 to 101 atoms): 5,315 to 8,053 s each on 4 vCPUs (AMD EPYC, Intel Xeon).", "r²SCAN+rVV10 relaxation in VASP, 6 runs (99 to 101 atoms): 225 to 572 s each on 16 vCPUs (AMD EPYC, Intel Xeon).", "r²SCAN response to a field in VASP, 4 runs (99 to 101 atoms): 1,117 to 1,870 s each on 16 vCPUs (AMD EPYC, Intel Xeon).", "r²SCAN+rVV10 force constants in VASP, 4 runs (99 to 101 atoms): 457 to 739 s each on 16 vCPUs (AMD EPYC).", "r²SCAN+rVV10 elastic constants in VASP, 6 runs (99 to 101 atoms): 640 to 1,029 s each on 16 vCPUs (AMD EPYC, Intel Xeon).", "HSE06 levels in VASP, 4 runs (99 to 101 atoms): 104 to 206 s each on 16 vCPUs (AMD EPYC, Intel Xeon).", "r²SCAN optical spectrum in VASP, 4 runs (99 to 101 atoms): 386 to 525 s each on 16 vCPUs (AMD EPYC, Intel Xeon)."]}